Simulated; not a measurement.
{"formula": "Ba2Au4ZnSn3", "space_group": "P-4m2", "property": "orbital make-up of the electronic states", "method": {"name": "r²SCAN, with Löwdin's projections of the states", "program": "our DFT code", "known_error": "In our tests on 61 crystals, our DFT code and VASP agreed within 0.05 eV on a centre and 1 point on a share nine times in ten, but another choice of orbitals often changes a share by 10 to 60% of itself, and typically moves a centre by 0.1 eV, or by 0.3 for an early metal's d and 0.7 for a metal's p."}, "notes": ["Our DFT code projects the states on free atoms' orbitals, made orthogonal by Löwdin's method, and our own script averages over energy, so counts and shares are approximate.", "A shell's centre is the mean energy of the middle 80% of its filled states, over all its element's atoms, and its marks are the means around their 10% and 90% points. Its count includes its share of the bonds, so a formally empty shell has one too.", "In our tests against measurement (in arXiv:1505.05245 and arXiv:2007.11150), r²SCAN put the d states of Zn and Cd 1.6 to 3.2 eV too high.", "Energies are from the Fermi level, and states are counted down to −12 eV, or −17 for Ba 5p, Zn 3d, Sn 5s and Sn 5p. A shell may have gaps between its marks, so its centre is a mean and needn't be a level. Weight in a distant band can pull a mark far out, and the centre too.", "Densities of states are of both spins, and are converged to about 5%, except beside narrow peaks and in dips. Those at the Fermi level are averaged over about 0.1 eV, so beside a steep edge they take in its tail.", "The rest of the states lies in shells that aren't named, such as most elements' outer s, or in no orbital, as between the atoms. Most metals' empty p shells aren't projected on, so their neighbours' counts and shares take in part of that weight.", "The empty d shell of Ba is projected on for the shares, and not for the counts.", "The d shell of Ba is wide enough to take in part of the neighbours' states, so its weight at the Fermi level can be too high.", "These states are calculated without spin–orbit coupling, which would split Au 5d, Ba 5p and Sn 5p."], "values": {"filled_shells": {"Ba 5p": {"electrons_per_atom": 6.0, "centre_eV": -13.71, "lower_mark_eV": -13.8, "upper_mark_eV": -13.3}, "Au 5d": {"electrons_per_atom": 9.7, "centre_eV": -4.83, "lower_mark_eV": -5.8, "upper_mark_eV": -3.7}, "Zn 3d": {"electrons_per_atom": 10.0, "centre_eV": -7.56, "lower_mark_eV": -7.6, "upper_mark_eV": -7.2}, "Sn 5s": {"electrons_per_atom": 1.7, "centre_eV": -7.39, "lower_mark_eV": -9.2, "upper_mark_eV": -2.3}, "Sn 5p": {"electrons_per_atom": 3.3, "centre_eV": -2.76, "lower_mark_eV": -6.1, "upper_mark_eV": -0.4}}, "states_at_the_fermi_level_per_eV_per_atom": 0.41, "mean_states_per_eV_per_atom_in_ranges_from_the_fermi_level": {"−1.5 to 0 eV": 0.45, "−0.3 to 0 eV": 0.42, "0 to 0.3 eV": 0.44, "0 to 1.5 eV": 0.36}, "shares_at_the_fermi_level_percent": {"Sn 5p": 40, "Ba 5d": 28, "Au 5d": 10, "Sn 5s": 3, "the rest": 20}, "states_at_the_fermi_level_per_eV_per_atom_of_its_element": {"Ba 5d": 0.56, "Au 5d": 0.096, "Zn 3d": 0.004, "Sn 5s": 0.042, "Sn 5p": 0.54}}, "structure": {"cell": {"a": 4.815, "c": 10.961}, "sites": [["Ba", "2g", 0, 0.5, 0.2484], ["Au", "1a", 0, 0, 0], ["Au", "1b", 0.5, 0.5, 0], ["Au", "2g", 0, 0.5, 0.618], ["Zn", "1c", 0.5, 0.5, 0.5], ["Sn", "1d", 0, 0, 0.5], ["Sn", "2g", 0, 0.5, 0.8712]], "relaxed_in": "r²SCAN", "starting_structure": "a calculated one from the Alexandria database"}, "ground_state": {"method": "r²SCAN", "program": "our DFT code", "energy_above_hull_meV_per_atom": 9, "magnetic_order": "none"}, "notes_on_the_results": {"notes": ["Within 1.5 eV of the Fermi level the density of states, per eV and atom and averaged over about 0.1 eV, is highest (0.56) at −0.80 eV. It stays above half of that from −2.18 to +1.23 eV, which reaches beyond those 1.5 eV. Within 1.5 eV of the Fermi level it is lowest (0.23) at +1.35 eV."]}, "run_times": {"this_property": ["Our DFT code, r²SCAN single point with density of states, 2 runs (10 atoms, 256 k-points, 1,176-point k-mesh for the density of states): 40 to 41 s each on 16 vCPUs (AMD EPYC).", "Of these, the runs added for the analysis of the shells (methods run: r²SCAN) used 11 vCPU-minutes.", "Of these, the runs added for the analysis of the Fermi level (methods run: r²SCAN) used 11 vCPU-minutes.", "A calculation may also rest on runs that weren't added for it."]}}